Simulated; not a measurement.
{"formula": "NbC2H6SeCl5", "space_group": "Cmc2_1", "property": "spin–orbit splittings at the band edges", "method": {"name": "r²SCAN with spin–orbit coupling", "program": "dft", "known_error": "In our tests on 11 semiconductors with no atom heavier than tellurium, r²SCAN's split-off energies were typically 5% under the measured ones (in Carrier and Wei, arXiv:cond-mat/0403409), while its gaps are usually too narrow, and its spin splittings have had only one test against measurement (Sakano et al., arXiv:1205.3005)."}, "notes": ["The bands, and so the gap, were made self-consistent with spin–orbit coupling, with no atom moved.", "Coordinates of k are in the reciprocal axes of the conventional cell."], "caution": "The crystal's structure or ground state is in some doubt; see the notes after the results.", "structure": {"cell": {"a": 7.983, "b": 11.837, "c": 10.752}, "sites": [["Nb", "4a", 0, 0.2058, 0], ["C", "8b", 0.1804, 0.4459, 0.1946], ["H", "8b", 0.1637, 0.3787, 0.2625], ["H", "8b", 0.1724, 0.4709, 0.7372], ["H", "8b", 0.2019, 0.0638, 0.645], ["Se", "4a", 0, 0.4361, 0.0731], ["Cl", "4a", 0, 0.017, 0.9468], ["Cl", "4a", 0, 0.1744, 0.2142], ["Cl", "4a", 0, 0.2773, 0.7966], ["Cl", "8b", 0.211, 0.2678, 0.5038]], "relaxed_in": "r²SCAN+rVV10", "starting_structure": "a measured one from the Crystallography Open Database"}, "values": {"r²SCAN_gap_without_the_coupling_eV": 1.88, "r²SCAN_gap_with_the_coupling_eV": 1.86, "valence_top_at": "near k = (0, 0.04, 0)", "conduction_bottom_at": "near k = (0, 0.42, 0)", "valence_spin_splitting_meV": 3, "valence_spin_splitting_coefficient_α_eV_Å": 0.07, "conduction_spin_splitting_meV": 7}, "ground_state": {"method": "r²SCAN+rVV10", "program": "dft", "energy_above_hull_meV_per_atom": 20, "magnetic_order": "none"}, "notes_on_the_results": {"notes": ["Without the coupling, neither edge is a threefold level that lies clear of the other bands, so no split-off energy is given.", "Spins at the valence edge: the band's two branches lie 3.0 meV apart. The edge lies 0.022 Å⁻¹ from Γ, where time reversal makes them meet, and under 1 meV higher than the band there. Near Γ they part by 2αk, with a linear coefficient α of 0.07 eV Å along [0 1 0] and next to nothing across it. The spins keep mostly to one axis, along [1 0 0]. Their component along it makes up 100% of their squared length, with each direction of k weighted by its splitting squared. Rashba's pattern makes up 51% of the spins' squared length, with the same weights.", "Spins at the conduction edge: the band's two branches lie 6.6 meV apart. The edge is a valley away from the k-points at which time reversal makes them meet, so it has no linear coefficient.", "The remaining notes are on the crystal's structure and ground state.", "In our tests on crystals of molecules, so narrow a gap in r²SCAN+rVV10 was typically 25 to 40% narrower than HSE06's."]}, "run_times": {"this_property": ["r²SCAN single point (30 atoms, 24 k-points): 26 s on 4 vCPUs (AMD EPYC).", "r²SCAN single point (30 atoms, 96 k-points): 9 s on 16 vCPUs (AMD EPYC).", "r²SCAN single point with band energies (30 atoms, 24 k-points, bands at 42 k-points): 12 s on 16 vCPUs (AMD EPYC).", "r²SCAN single point with band energies (30 atoms, 24 k-points, bands at 8 k-points): 23 s on 4 vCPUs (AMD EPYC).", "r²SCAN+SOC single point with band energies (30 atoms, 24 k-points, with a search for the band edges over many further k-points): 56 s on 16 vCPUs (AMD EPYC).", "Together these used 24 vCPU-minutes."]}}